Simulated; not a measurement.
{"formula": "Sr2B5O9(OH)·H2O", "space_group": "P1", "property": "point defect", "of": {"defect": "F on O's site", "site": ["O", "1a", 0.8507, 0.2111, 0.2076]}, "method": {"name": "HSE06 supercell at one k-point, with the atoms held where r²SCAN left them after a search in PBEsol, and corrected for its size", "program": "VASP 6.6.1, with our DFT code for the band gap and the permittivities, and pydefect 0.10.1 for the correction"}, "notes": ["Charges from +1 to −1 were calculated, in a supercell of 126 atoms whose images lie 11.2 Å apart. There, at one mean-value k-point, away from Γ, VASP relaxed 14 defect structures with PBEsol, and then, with r²SCAN, the best at each charge that the defect held. A relaxation stops, often at its first step in the second functional, once it is predicted to gain under 4 meV more in the first or 8 meV in the second, and that gain is counted. One that runs out of steps may have up to 50 meV left. The size correction (after Kumagai and Oba) uses a static permittivity of 6.6 to 8.7 by axis. Of three sites it is on the one that is lowest at a charge of +1, by 0.36 and 0.38 eV in PBEsol. Its other charges were started only there, and on another site its levels may differ. Of the 22 sites that O has, only three were calculated.", "Only the nearest neighbours are listed, so longer bonds may be left out.", "The remaining notes are on the crystal's structure and ground state.", "The gap in r²SCAN is typically 20 to 30% too narrow, by our tests."], "caution": "Some of these results are doubtful; see the notes after them.", "structure": {"cell": {"a": 6.495, "b": 6.512, "c": 11.329, "alpha": 88.33, "beta": 86.12, "gamma": 61.37}, "sites": [["Sr", "1a", 0, 0, 0], ["Sr", "1a", 0.0033, 0.813, 0.4759], ["Sr", "1a", 0.4132, 0.9532, 0.6879], ["Sr", "1a", 0.4126, 0.4544, 0.1946], ["H", "1a", 0.925, 0.6468, 0.7259], ["H", "1a", 0.9633, 0.2597, 0.2273], ["H", "1a", 0.8685, 0.2076, 0.7617], ["H", "1a", 0.8976, 0.7481, 0.2353], ["H", "1a", 0.9232, 0.9395, 0.7349], ["H", "1a", 0.9198, 1.0316, 0.233], ["B", "1a", 0.3119, 0.3432, 0.9563], ["B", "1a", 0.353, 0.1617, 0.4163], ["B", "1a", 0.4028, 0.4138, 0.7477], ["B", "1a", 0.4158, 0.9181, 0.2393], ["B", "1a", 0.4949, 0.6029, 0.9089], ["B", "1a", 0.493, 0.4109, 0.5218], ["B", "1a", 0.5301, 0.9153, 0.0144], ["B", "1a", 0.5754, 0.7247, 0.4329], ["B", "1a", 0.8715, 0.5236, 0.9949], ["B", "1a", 0.9055, 0.3313, 0.4746], ["O", "1a", 0.0163, 0.7919, 0.2487], ["O", "1a", 0.0963, 0.3571, 0.0148], ["O", "1a", 0.1381, 0.1691, 0.4789], ["O", "1a", 0.3097, 0.3139, 0.8276], ["O", "1a", 0.3185, 0.5623, 0.9772], ["O", "1a", 0.3363, 0.1367, 0.2852], ["O", "1a", 0.3727, 0.372, 0.4266], ["O", "1a", 0.3987, 0.3584, 0.6333], ["O", "1a", 0.4004, 0.881, 0.1228], ["O", "1a", 0.4413, 0.8475, 0.9156], ["O", "1a", 0.441, 0.6571, 0.5192], ["O", "1a", 0.497, 0.5499, 0.7811], ["O", "1a", 0.5033, 0.7252, 0.3109], ["O", "1a", 0.5109, 0.1457, 0.0079], ["O", "1a", 0.5511, 0.9525, 0.4603], ["O", "1a", 0.7306, 0.4449, 0.9512], ["O", "1a", 0.7499, 0.2541, 0.5118], ["O", "1a", 0.7867, 0.7529, 0.0234], ["O", "1a", 0.8305, 0.5535, 0.4344], ["O", "1a", 0.8507, 0.2111, 0.2076], ["O", "1a", 0.8512, 0.7934, 0.6846], ["O", "1a", 0.9887, 0.0471, 0.7706]], "relaxed_in": "r²SCAN", "starting_structure": "a measured one from the Crystallography Open Database"}, "values": {"host_band_gap_eV": 6.95, "stable_charges": [1, -1], "transition_levels": [{"charges": "+1/-1", "above_valence_band_eV": 3.9, "below_conduction_band_eV": 3.05}]}, "ground_state": {"method": "r²SCAN", "program": "our DFT code", "energy_above_hull_meV_per_atom": 0, "magnetic_order": "none"}, "notes_on_the_results": {"notes": ["VASP then ran HSE06 on three of the defect's structures and on the perfect cell, with the atoms held. Those are the states that were stable in r²SCAN or might become so, and the hybrid hasn't tested any other charge. The valence-band top is the perfect cell's highest level, moved by r²SCAN's step from its k-point to the true top, and the gap of 7.0 eV is HSE06's by our DFT code.", "As the Fermi level rises through the gap, the defect's charge goes from +1 to −1. (+1/−1) lies 3.90 eV above the valence-band top and 3.05 eV below the conduction-band bottom. It takes more than one electron at once (negative U), and there the charge 0 lies 1.52 eV higher.", "Counting from the valence-band top, the study from r²SCAN's energies, in the same gap, has (+1/−1) at 3.80 eV.", "At a charge of +1, it has 2 H at 1.49 to 1.68 Å, where O had 2 H at 0.97 to 1.07 Å, and one H atom has moved 1.0 Å away from the defect's site. At a charge of −1, it has 1 B at 1.58 Å, 1 H at 2.27 Å and 1 Sr at 2.40 Å, where O had 2 H at 0.97 to 1.07 Å and 1 Sr at 2.52 Å (of which 1 H is now 2.42 Å away), and lies 1.5 Å off the site, and one H atom has moved 1.3 Å off its site.", "HSE06 often makes so wide a gap too narrow, by a few tenths of an eV or, in the widest, by over 2 eV, so levels may lie further from one edge or both than is given, and one just inside the true gap may be missed.", "Another form of this crystal is 4 meV per atom lower, so this one may be unstable to a distortion that this supercell can't hold."], "on_the_method": {"known_error": "Twenty donors' levels were 0.13 eV from measured ones on average, but the eight deeper than 0.1 eV were 0.3 off and the worst 1.2."}}, "run_times": {"this_property": ["Our DFT code, r²SCAN single point (42 atoms, 24 k-points): 6 s on 16 vCPUs (AMD EPYC).", "Our DFT code, HSE06 single point with band energies (42 atoms, 18 k-points, bands at 2 k-points): 2.1 min on 16 vCPUs (AMD EPYC).", "Our DFT code, r²SCAN single point with band energies (42 atoms, 60 k-points, bands at 4 k-points): 10 s on 16 vCPUs (AMD EPYC).", "Our DFT code, r²SCAN DFPT Γ-point phonons, permittivity and Born charges with their ground state (42 atoms, 24 k-points, further k-points of its own for the field's response): 2.0 min on 16 vCPUs (AMD EPYC).", "pydefect, finite-size charge corrections, 15 runs: 2 to 3 s each on 4 vCPUs (AMD EPYC), summing to 33 s.", "Its runs, timed or not, include those on the perfect crystal, and the semilocal search for the defect's structures."]}}